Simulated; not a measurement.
{"formula": "KLaGeS4", "space_group": "P2_1", "property": "effective masses", "method": {"name": "r²SCAN+rVV10 without spin–orbit coupling or phonons, as the bare bands' conductivity masses, averaged over each edge's carriers at 300 K", "program": "The DFT code and BoltzTraP2 26.3.1", "known_error": "In our tests against HSE06 with spin–orbit coupling, r²SCAN's mean masses were 8% off for the electrons of 12 semiconductors and 13% off for the holes of nine, which were mostly too light."}, "notes": ["A carrier's mass is the harmonic mean over directions.", "The distance to the next band is the least at one k-point, among the states within 0.1 eV of the edge.", "Coordinates of k are in the reciprocal axes of the conventional cell.", "The remaining notes are on the crystal's structure and ground state.", "The gap in r²SCAN+rVV10 is typically 20 to 30% too narrow, by our tests."], "values": {"electron_mass_mₑ": 1.2, "electron_masses_by_direction_mₑ": {"along b": 0.6, "at 8° from a": 1.4, "at 8° from the normal to the ab plane": 11}, "electron_density_of_states_mass_mₑ": 1.9, "effective_density_of_conduction_states_at_300_K_per_cm3": 6.8e+19, "conduction_bottom_at": "zone-boundary point k = (0.5, 0, 0)", "distance_to_the_next_conduction_band_eV": 0.28, "hole_mass_mₑ": 0.8, "hole_masses_by_direction_mₑ": {"along b": 0.29, "at 3° from a": 3.8, "at 3° from the normal to the ab plane": 27}, "hole_density_of_states_mass_mₑ": 2.1, "effective_density_of_valence_states_at_300_K_per_cm3": 7.8e+19, "valence_top_at": "Γ", "distance_to_the_next_valence_band_eV": 0.24}, "structure": {"cell": {"a": 6.664, "b": 6.704, "c": 8.609, "beta": 107.6}, "sites": [["K", "2a", 0.2311, 0, 0.4347], ["La", "2a", 0.2674, 0.0132, 0.9451], ["Ge", "2a", 0.2837, 0.4869, 0.1884], ["S", "2a", 0.0865, 0.4844, 0.3496], ["S", "2a", 0.0912, 0.4485, 0.9292], ["S", "2a", 0.481, 0.7438, 0.7661], ["S", "2a", 0.4853, 0.7549, 0.2217]], "relaxed_in": "r²SCAN+rVV10", "starting_structure": "a calculated one from the Materials Project"}, "ground_state": {"method": "r²SCAN+rVV10", "program": "dft", "energy_above_hull_meV_per_atom": 0, "magnetic_order": "none"}, "run_times": {"this_property": ["r²SCAN+rVV10 single point with band energies, 6 runs (14 atoms, 24 k-points): from 16 s (bands at 48 k-points) to 35 s (bands at 320 k-points) on 16 vCPUs (AMD EPYC), summing to 2.9 min.", "BoltzTraP2, band interpolation and Boltzmann transport (14 atoms, 6 bands, 709 irreducible k-points): 32 s on 4 vCPUs (AMD EPYC).", "Together these used 48 vCPU-minutes."]}}